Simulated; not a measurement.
{"series": "On the (110) face of a rutile difluoride, HCl hands one Cl to a metal atom, and leaves with one of the surface's halogen atoms", "what_changes": "the compound", "about": "These values are gathered from the members' own records, and the series may have further members that aren't given here. A pair of members is compared in the methods that have both. The methods disagree on it if two put it in opposite orders, each by more than any stated margin, and it's otherwise too close to tell if one is within that margin. Signs are counted likewise. A percentage is null where the mean size is within the margin. Agreement between methods doesn't show that they're right.", "quantities": [{"quantity": "the reaction energy, in eV", "methods_and_checks": ["A model of a step in thermal atomic layer etching. Materials and reagents are varied systematically, so this pair needn't be a known or workable etch. A star marks what is bound to the surface. Each gas is the one written molecule, though some would condense or form dimers, as those of Al and Ga do strongly. Plane-wave PAW DFT on slabs in the DFT code, with no zero-point terms. A learned potential proposed the structures, r²SCAN+rVV10 converged them, and any other method is a single point on those. This sort missed our check against the temperatures at which chlorosilanes begin to exchange Cl for F on fluoride powders, which tests only an order. Over 14 cases, the path's highest point over the free reagent in r²SCAN+rVV10 put 16 of 22 like pairs (73%) in the measured order, where the mark was 75% and chance gives 50%. No other reagent or sort of surface was tested. Si(CH₃)₄, which doesn't react, lay above SiCl₄ on 5 of the 5 fluorides that have both values, where the mark was 5 of 6. No single step's measured barrier was found. RPBE has no dispersion term, so can put a state that dispersion binds, as it does a large adsorbed molecule, far too high. The methods' agreement is therefore also counted without it. A search with twice the effort and another seed led DFT to a highest saddle or a product over 0.1 eV lower in 8 of 28 repeated cases (by up to 1.19 eV), and to another sort of outcome in 3. On bare oxides alone, it found a lower one in 4 of 7. "], "members": [{"member": "MgF₂", "note": "F* + HCl → Cl* + HF. Once the gas had left, the ligand moved to another atom. A first search with the ligand held on the reacting atom put it 0.5 eV higher in r²SCAN+rVV10. Its own record lists a doubt.", "r²SCAN+rVV10": 0.35, "HSE06-D3(BJ)": 0.22, "rev-vdW-DF2": 0.41, "RPBE": 0.53, "ωB97M-V": 0.32}, {"member": "ZnF₂", "note": "F* + HCl → Cl* + HF. The surface after is in the lowest form that was found with the ligand on that atom, and not the path's own.", "r²SCAN+rVV10": -0.25, "rev-vdW-DF2": -0.29, "RPBE": -0.08, "HSE06-D3(BJ)": -0.3, "ωB97M-V": -0.29}], "agreement": {"margin": 0.03, "all methods but RPBE": {"on_each_member's_sign": {"agree": 2, "disagree": 0}, "on_each_pair's_order": {"agree": 1, "disagree": 0}}, "all methods": {"on_each_member's_sign": {"agree": 2, "disagree": 0}, "on_each_pair's_order": {"agree": 1, "disagree": 0}}, "HSE06-D3(BJ) against r²SCAN+rVV10": {"on_each_member's_sign": {"agree": 2, "disagree": 0}, "on_each_pair's_order": {"agree": 1, "disagree": 0}, "mean_difference": -0.09, "mean_absolute_difference_as_percent_of_the_mean_size": 30.0, "mean_absolute_difference_in_changes_between_members_as_percent_of_their_mean_size": 13.3}, "rev-vdW-DF2 against r²SCAN+rVV10": {"on_each_member's_sign": {"agree": 2, "disagree": 0}, "on_each_pair's_order": {"agree": 1, "disagree": 0}, "mean_difference": 0.01, "mean_absolute_difference_as_percent_of_the_mean_size": 16.7, "mean_absolute_difference_in_changes_between_members_as_percent_of_their_mean_size": 16.7}, "ωB97M-V against r²SCAN+rVV10": {"on_each_member's_sign": {"agree": 2, "disagree": 0}, "on_each_pair's_order": {"agree": 1, "disagree": 0}, "mean_difference": -0.035, "mean_absolute_difference_as_percent_of_the_mean_size": 11.7, "mean_absolute_difference_in_changes_between_members_as_percent_of_their_mean_size": 1.7}, "RPBE against r²SCAN+rVV10": {"on_each_member's_sign": {"agree": 2, "disagree": 0}, "on_each_pair's_order": {"agree": 1, "disagree": 0}, "mean_difference": 0.175, "mean_absolute_difference_as_percent_of_the_mean_size": 58.3, "mean_absolute_difference_in_changes_between_members_as_percent_of_their_mean_size": 1.7}}}]}